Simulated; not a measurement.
{"formula": "CeEuCu4Si4", "space_group": "P4/mmm", "property": "magnetic ground state among collinear orders", "method": {"name": "r²SCAN", "program": "dft", "known_error": "On compounds of Ce, Yb and the actinides in our tests, it told rightly whether a magnet has a net moment or is an antiferromagnet in 29 of 41, and gave moments to 30 of 43 that have no magnetic order."}, "notes": ["The moments are spins alone, and a site's is that within a sphere whose radius is about 0.4 of its atom's shortest bond.", "r²SCAN leaves the 4f electron of trivalent Ce at the Fermi level, which can make an insulator a metal. A partly filled 4f shell has several states in r²SCAN, and a calculation can end in one that is up to 0.1 eV per atom above the lowest. r²SCAN puts Eu's filled 4f levels too high, which narrows the gap of a compound of divalent Eu or closes it, and its volume can be 5% too small. It also binds trivalent Eu too weakly, by about 0.6 eV for each Eu atom beyond its usual error, in our test against measurement.", "r²SCAN can give a metal moments that are too large, or that the real one lacks, and can choose the wrong order.", "The moment on Ce is the spin alone, without the orbital moment, which opposes the spin and is usually larger."], "caution": "Some of these results are doubtful; see the notes after them.", "values": {"magnetic_order": "ferrimagnetic", "kind_of_order_is_decided_in_this_method": true, "net_moment_μB_per_formula_unit": 6.02, "magnetisation_T": 0.43, "site_moments_μB": {"Ce": -0.75, "Eu": 6.66}, "list_of_orders": [{"order": "spins opposed in all of the Ce–Ce pairs at 4.08 Å and half of the Ce–Eu pairs at 5.71 Å", "energy_meV_per_magnetic_atom": -4.5}, {"order": "spins opposed in none of the Ce–Ce pairs at 4.08 Å and half of the Ce–Eu pairs at 5.71 Å", "energy_meV_per_magnetic_atom": -2.0}, {"order": "parallel spins", "energy_meV_per_magnetic_atom": 0}]}, "structure": {"cell": {"a": 4.08, "c": 9.844}, "sites": [["Ce", "1a", 0, 0, 0], ["Eu", "1d", 0.5, 0.5, 0.5], ["Cu", "4i", 0, 0.5, 0.2494], ["Si", "2g", 0, 0, 0.3781], ["Si", "2h", 0.5, 0.5, 0.1213]], "relaxed_in": "r²SCAN", "starting_structure": "a guess, made by putting other elements into another crystal's structure, and relaxing or resizing it with learned potentials"}, "ground_state": {"method": "r²SCAN", "program": "dft", "energy_above_hull_meV_per_atom": 5}, "notes_on_the_results": {"notes": ["By their coarse meshes of k-points, the list's energies can be several meV off.", "The polarisation is averaged over about 0.1 eV, and is negative since it favours the minority spin.", "Spins are parallel out to 4.08 Å, and opposed in all of the Ce–Eu pairs at 5.71 Å and in none of the Ce–Ce pairs at 5.77 Å.", "No order of the spins is lower than this one, of those found from five collinear starts. The list's distances and energies, per Ce or Eu atom, are from rougher runs with fewer k-points, on the structure relaxed from parallel spins. The order that ends lowest has none of Ce–Ce at 4.08 Å and all of Ce–Eu at 5.71 Å opposed. With the two compared states relaxed and with the full k-points, the lowest of them lies 7.1 meV per Ce or Eu atom below this state, but it repeats an order of the crystal's own cell in a larger one, with another filling of the orbitals, and isn't counted. The list leaves out further states, from +4.0 up."]}}